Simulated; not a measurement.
{"formula": "NbMnCo", "space_group": "Imma", "property": "a calculation that gave no result", "of": {"calculation": "magnetocrystalline anisotropy", "settings": {"functional": "r2SCAN", "self-consistent": false}}, "method": {"name": "magnetocrystalline anisotropy, for the crystal as relaxed in r²SCAN", "program": "dft"}, "notes": ["The remaining notes are on the crystal's structure and ground state.", "r²SCAN puts the magnetic metals Cr, Fe and Co too low in energy beside many of their compounds, so one that has been made can seem unstable, most of all where that element is among its competing phases.", "r²SCAN can give a metal moments that are too large, or that the real one lacks, and can choose the wrong order."], "structure": {"cell": {"a": 4.789, "b": 4.912, "c": 6.809}, "sites": [["Nb", "4e", 0, 0.25, 0.6285], ["Mn", "4c", 0.25, 0.25, 0.25], ["Co", "4a", 0, 0, 0]], "relaxed_in": "r²SCAN", "starting_structure": "a calculated one from the Alexandria database"}, "ground_state": {"method": "r²SCAN", "program": "dft", "energy_above_hull_meV_per_atom": 101, "magnetic_order": "antiferromagnetic"}, "notes_on_the_results": {"notes": ["The anisotropy is not settled, since the spins' response to spin–orbit coupling comes out unstable. An unstable response may be the method's fault, or the calculated collinear order may be no minimum."]}, "run_times": {"this_calculation": ["r²SCAN single point with force-theorem magnetic anisotropy, stopped by an error, 3 runs (6 atoms, 8×8×8 k-mesh, spin-polarised): 39 to 72 s each on 16 vCPUs (AMD EPYC), summing to 2.5 min."]}}